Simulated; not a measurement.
{"formula": "Sr2SF2", "space_group": "P-3m1", "property": "refractive index and optical absorption", "method": {"name": "r²SCAN by independent particles, moved to HSE06's gap, without excitons, local fields, phonons or spin–orbit coupling", "program": "dft", "known_error": "In our tests on 54 crystals with direct gaps over 1.2 eV, it missed the refractive index measured below the gap by 3% on average, while Abbe numbers were about a quarter too high, and absorption near the edge was often only half the measured."}, "notes": ["The remaining notes are on the crystal's structure and ground state.", "The gap in r²SCAN is typically 20 to 30% too narrow, by our tests."], "values": {"refractive_index_at_long_wavelengths": 1.77, "electronic_permittivity": 3.12, "refractive_index_at_589_nm": 1.8, "refractive_index_at_589_nm_by_polarisation": {"across c": 1.8, "along c": 1.81}, "birefringence_at_long_wavelengths": 0.01, "birefringence_at_589_nm": 0.01, "abbe_number": 32, "onset_of_direct_absorption_at_1_per_μm_eV": 5.26, "onset_above_band_gap_eV": 0.63, "onset_of_direct_absorption_at_10_per_μm_eV": 5.4, "direct_absorption_at_589_nm_per_μm": 0, "efficiency_of_an_ideal_solar_cell_0.5_μm_thick_by_direct_absorption_percent": 0.0}, "structure": {"cell": {"a": 4.163, "c": 6.891}, "sites": [["Sr", "2d", "1/3", "2/3", 0.2573], ["S", "1a", 0, 0, 0], ["F", "2d", "1/3", "2/3", 0.6189]], "relaxed_in": "r²SCAN", "starting_structure": "a calculated one, made by putting other elements into a structure from the Materials Project or the Crystallography Open Database and relaxing it with the learned potential PET-OMat"}, "ground_state": {"method": "r²SCAN", "program": "dft", "energy_above_hull_meV_per_atom": 27, "magnetic_order": "none"}, "notes_on_the_results": {"notes": ["Every transition is moved up by 0.72 eV, which makes the least direct gap 4.65 eV, as in HSE06. The band gap in HSE06 is 4.62 eV, and without phonons nothing is absorbed between the two.", "The transition across r²SCAN's least direct gap, at Γ, is weak: its Kane energy 2|p|²/m is 0.96 eV, as a mean over polarisations (1.4 across c and 0.00 along c). That is summed over the 2 transitions within about 0.03 eV of the lowest. The first transition at that point whose mean Kane energy is 1 eV or more lies 0.91 eV higher.", "Direct absorption that is under 1 per μm, but can still matter in a thick piece, begins at the least direct gap of 4.65 eV.", "Some polarisation reaches 1 per μm at 4.73 eV, and at 5.40 eV all of them do, a spread of 0.67 eV. By axis, it is first reached at 4.73 eV across c and 5.40 eV along c. In between, the strongest absorption falls back to 0.85 per μm, at 5.22 eV.", "Up to 12 eV, the mean ε₂, smoothed, has peaks of 2.8 at 6.0 eV, 4.0 at 6.5 eV, 3.0 at 7.2 eV and 5.4 at 9.3 eV.", "The onsets share the error of HSE06's gap. In our tests on crystals other than halides to which it gave 4 to 6 eV, HSE06 missed 14 measured band gaps by 0.4 eV on average, nearly always too narrow, and 28 edges of absorption by as much, either way."]}, "run_times": {"this_property": ["HSE06 single point with band energies (5 atoms, 75 k-points, bands at 3 k-points): 7 s on 16 vCPUs (AMD EPYC).", "r²SCAN single point with independent-particle optics, 2 runs (5 atoms, 196 k-points): 7 s (1 k-point for the optics, 22 empty bands) and 79 s (31 empty bands) on 4 vCPUs (AMD EPYC).", "Together these used 7.6 vCPU-minutes."]}}